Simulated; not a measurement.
{"formula": "Mg2(SeO3)F2", "space_group": "Pnma", "property": "point defect", "of": {"defect": "Ho on Mg's site"}, "method": {"name": "r²SCAN supercell at one k-point, searched from several starting structures in PBEsol, relaxed in VASP, given its energies by single points in our DFT code, corrected for its size, and set against HSE06's band edges, with the 4f electrons of Ho held in the core, as many as Ho³⁺ has", "program": "VASP 6.6.1 for the supercells' structures, with our DFT code for their energies, our DFT code for the band edges and the permittivity, and pydefect 0.10.1 for the correction", "known_error": "This sort of defect wasn't checked systematically, but donors' levels deeper than 0.1 eV were 0.4 eV from measured ones on average, and anion vacancies' 0.6 eV; any level at which the 4f shell of Ho gains or loses an electron is missing, and so is any charge that needs one; formation energies were 0.5 eV off for Schottky and Frenkel pairs, nearly all in halides, and a like calculation of neutral oxygen vacancies was 0.8 eV off. All those tests but the oxygen vacancies' had VASP's energies for the supercells, and not our DFT code's. The cells weren't relaxed again in our DFT code, which would usually change the energies only slightly. A capture's relaxation and emission peak are more sensitive to that."}, "notes": ["Charges from +1 to −1 were calculated, in a supercell of 128 atoms whose images lie 12.4 Å apart. There, at one mean-value k-point, away from Γ, VASP relaxed eleven defect structures with PBEsol, and then, with r²SCAN, the best at each charge that the defect held. A relaxation stops, often at its first step in the second functional, once it is predicted to gain under 4 meV more in the first or 8 meV in the second, and that gain is counted. One that runs out of steps may have up to 50 meV left. The size correction (after Kumagai and Oba) uses a static permittivity of 5.6 to 7.3 by axis.", "The 4f electrons of Ho are held in the core, so any band edge, level or trapping that they would bring is left out.", "This Ho has its usual valence at a charge of +1, so at −1 the last electrons may be trapped on the host's atoms beside it. Only the nearest neighbours are listed, so longer bonds may be left out. HSE06 often makes so wide a gap too narrow, by a few tenths of an eV or, in the widest, by over 2 eV, so levels may lie further from one edge or both than is given, and one just inside the true gap may be missed. The edges' error also passes into the formation energies of charged states, and of those with a shallow or localised carrier.", "The remaining notes are on the crystal's structure and ground state.", "The gap in r²SCAN is typically 20 to 30% too narrow, by our tests."], "structure": {"cell": {"a": 7.156, "b": 10.107, "c": 5.193}, "sites": [["Mg", "8d", 0.0938, 0.0629, 0.2469], ["Se", "4c", 0.3193, 0.25, 0.8477], ["O", "4c", 0.163, 0.25, 0.1027], ["O", "8d", 0.0407, 0.621, 0.4273], ["F", "8d", 0.159, 0.5417, 0.9251]], "relaxed_in": "r²SCAN", "starting_structure": "a guess, made by putting other elements into another crystal's structure, and relaxing or resizing it with learned potentials"}, "values": {"host_band_gap_eV": 6.81, "stable_charges": [1, -1], "transition_levels": [{"charges": "+1/-1", "above_valence_band_eV": 4.47, "below_conduction_band_eV": 2.34}], "formation_energy_with_fermi_level_at_valence_band_top_eV": {"+1": -1.94, "0": 2.63, "-1": 7.0}, "formation_energy_with_fermi_level_in_mid_gap_eV": 1.46, "growth_for_these_energies": {"favours_the_defect": "most", "chemical_potentials_from_elements_at_0_K_eV": {"Ho": -7.91, "Mg": -4.69}, "in_equilibrium_with": ["elemental Se", "solid HoOF from the Materials Project", "solid Ho₃O₂F₅ (structure by analogy)", "solid Ho₂(SeO₃)₃ from the Materials Project"]}, "capture_of_a_carrier": {"charge_before": -1, "captures": "hole", "zero_phonon_line_eV": 4.36, "relaxation_energy_eV": 1.37, "mean_phonon_energy_meV": 53, "huang_rhys_factor": 26.0, "classical_barrier_to_nonradiative_capture_eV": 1.62, "emission_peak_if_radiative_eV": 2.99, "emission_width_at_300_K_eV": 0.72}}, "ground_state": {"method": "r²SCAN", "program": "our DFT code", "energy_above_hull_meV_per_atom": 0, "magnetic_order": "none"}, "notes_on_the_results": {"notes": ["Aligned by the mean electrostatic potential, HSE06's valence-band top lies 0.65 eV below r²SCAN's, and its conduction-band bottom 0.42 eV above r²SCAN's, whose gap is 5.74 eV with the supercell's settings. Unless it is said below, a deep level stays put while those edges move, so its depth changes by that edge's shift.", "The formation energies and levels are from single points in our DFT code with r²SCAN, at the same k-point, on the structures that VASP relaxed: the perfect cell's and the defect's at charges of +1, 0 and −1. The elements' energies are our DFT code's too, as the chemical potentials are. The structures, the spins, the orbitals that decide which states count and the relaxation that follows a capture are VASP's. So are r²SCAN's own gap and band edges above, and the energy by which the perfect crystal traps a carrier, which therefore compares only roughly with the energies here. Our DFT code holds the 4f electrons of Ho in the core too, with an f projector that was set by agreement with VASP.", "The level (+1/−1) takes more than one electron at once (negative U), and there the charge 0 lies 0.11 eV higher.", "At a charge of +1, it has 3 F at 2.15 to 2.21 Å and 4 O at 2.22 to 2.56 Å, where Mg had 3 F at 2.02 Å and 3 O at 2.03 to 2.12 Å. At a charge of −1, it has 3 O at 1.99 to 2.36 Å and 3 F at 2.26 Å, where Mg had 3 F at 2.02 Å and 3 O at 2.03 to 2.12 Å (of which 1 O is now 2.52 Å away), and lies 0.4 Å off the site, and one O atom has moved 0.9 Å off its site.", "At a charge of −1 the defect can capture a hole from the valence-band top, which frees 4.36 eV. The atoms then move, by 4.7 amu^½ Å in mass-weighted distance, and give 1.37 eV to phonons, so the emission peaks at 2.99 eV. Of that relaxation, 0.31 eV is the correction for the cell's size, mostly for the ions' polarisation beyond it. The motion and its forces are only those within the cell. By the forces that set off that motion, the phonons' mean energy is 53 meV, and so the Huang–Rhys factor is 26. That makes the band 0.63 eV wide at half its height in the cold, and 0.72 eV at 300 K. The two states' parabolas cross 1.6 eV up, which is the classical barrier to capture without light. Any error in HSE06's gap passes into these energies. This capture is at the level (0/−1), 4.36 eV above the valence-band top and 2.45 eV below the conduction-band bottom. That isn't among the levels above, since the state at a charge of 0 misses being stable by 0.11 eV where it comes nearest. In that state, with one unpaired electron and 77% of the atoms' spin on one Se and one O, it has 4 O at 2.03 to 2.45 Å and 3 F at 2.19 to 2.24 Å, where Mg had 3 F at 2.02 Å and 3 O at 2.03 to 2.12 Å, and lies 0.3 Å off the site. Stiff modes rule the phonons' mean energy, so the Huang–Rhys factor is a lower bound. This isn't the light of a transition within Ho's own d or f shells, which wasn't calculated. The hole is taken from its band's edge, though by this method it first traps itself in this crystal, by 0.90 eV, which would lower the zero-phonon line by as much. In our tests in GaN, this method's emission peaks were 0.15 to 0.9 eV too low.", "F₂ and O₂ are taken as no richer than at 1000 K and 1 bar, and all else is at 0 K. With the Fermi level less than 1.94 eV above the valence-band top its energy is below zero, so it would form until it had pushed the Fermi level back."]}, "run_times": {"this_property": ["Our DFT code, r²SCAN single point (32 atoms, 36 k-points): 8 s on 4 vCPUs (AMD EPYC).", "Our DFT code, HSE06 single point with band energies (32 atoms, 18 k-points, bands at 4 k-points): 2.4 min on 16 vCPUs (Intel Xeon).", "Our DFT code, r²SCAN single point with band energies (32 atoms, 64 k-points, bands at 4 k-points): 14 s on 16 vCPUs (Intel Xeon).", "Our DFT code, r²SCAN DFPT Γ-point phonons, permittivity and Born charges with their ground state (32 atoms, 36 k-points, further k-points of its own for the field's response): 78 s on 16 vCPUs (AMD EPYC).", "pydefect, finite-size charge corrections, 11 runs: 2 to 4 s each on 4 vCPUs (AMD EPYC), summing to 32 s.", "Our DFT code, r²SCAN single point, 3 runs (128 atoms, 1 k-point): from 21 s (charged cell) to 39 s (spin-polarised) on 16 vCPUs (Intel Xeon), summing to 90 s.", "Our DFT code, r²SCAN single point (128 atoms, 1 k-point): 2.5 min on 4 vCPUs (Intel Xeon).", "Its runs, timed or not, include those on the perfect crystal, and any on an element, but not those behind its hull of competing phases."]}}